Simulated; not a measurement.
{"formula": "V2O5", "space_group": "C2/c", "property": "thermal expansion", "method": {"name": "the quasi-harmonic approximation to first order (Grüneisen's relation), by finite displacements in r²SCAN", "program": "The DFT code for the forces and stresses, with our own scripts for the phonons and their sums", "known_error": "In our test of r²SCAN on 31 insulators without moments, mostly simple and all bonded in three dimensions, the mean coefficient near 300 K was typically 9% from the measured one, and nine in ten were within 20%, while the seven whose axes were compared, all uniaxial, were typically 1 × 10⁻⁶/K off along an axis and 4 at worst, which a crystal that expands more may exceed."}, "notes": ["The phonons are frozen waves at 4 special wavevectors, in supercells of up to 28 atoms, with the crystal pulled and pushed by up to 0.8%.", "The modes and the stiffness are kept as at 0 K, so above 300 K a real crystal's coefficient usually rises further than these do.", "The full quasi-harmonic approximation, which lets the crystal soften as it swells, tends to overshoot in insulators. Here the full approximation takes each frequency as a straight line in the strain. In our test on seven cubic crystals, a fifth to a third of its rise over the first-order value came from that simplification.", "The listed modes are at the volume of 0 K, and their Grüneisen parameters are for pressure from all sides. A single mode's is less sure than a group's, above all at a low frequency.", "Left out are defects, melting and other changes of phase, and any anharmonicity beyond the modes' shift with strain.", "A mean coefficient is over the directions, and at one temperature unless a range is named. The bulk moduli are Reuss's bound. Those at 0 and 300 K are the static lattice's at those temperatures' volumes, so they have only the softening that comes from swelling. The modes are grouped by frequency, and their Grüneisen parameters are weighted by heat capacity. Those, the thermal pressures and any compliances are at the volume of 0 K with zero-point motion, and the mean coefficient is the thermal pressure over three times the modulus there.", "Wavevectors q are in the reciprocal axes of the conventional cell.", "The remaining notes are on the crystal's structure and ground state.", "A real form can lie above another if it is made at high pressure or temperature. DFT can also misrank two forms, as r²SCAN puts rutile above anatase, and hcp Co above bcc.", "The gap in r²SCAN is typically 20 to 30% too narrow, by our tests."], "caution": "Some of these results are doubtful; see the notes after them.", "structure": {"cell": {"a": 11.847, "b": 4.647, "c": 5.344, "beta": 103.82}, "sites": [["V", "8f", 0.1413, 0.239, 0.2401], ["O", "4e", 0, 0.1146, 0.25], ["O", "8f", 0.1094, 0.4378, 0.9822], ["O", "8f", 0.2039, 0.0679, 0.6327]], "relaxed_in": "r²SCAN", "starting_structure": "a calculated one from the Materials Project"}, "values": {"mean_linear_expansion_at_300_K_1e-6_per_K": 8.3, "expansion_by_axis_at_300_K_1e-6_per_K": {"a": 2.3, "b": 5.7, "c": 15.0}, "principal_expansions_at_300_K_1e-6_per_K": [2.1, 5.7, 17.0], "mean_linear_expansion_by_temperature_1e-6_per_K": {"100 K": 3.6, "200 K": 6.9, "300 K": 8.3, "400 K": 8.9, "500 K": 9.3, "700 K": 9.7, "1000 K": 9.9, "1300 K": null}, "mean_linear_expansion_from_300_to_1000_K_1e-6_per_K": 9.4, "fully_quasi_harmonic_expansion_at_300_K_1e-6_per_K": 8.7, "mean_gruneisen_parameter_at_300_K": 1.03, "mean_frequency_by_third_of_the_modes_cm-1": {"lowest": 208, "middle": 376, "highest": 698}, "gruneisen_parameter_by_third_of_the_modes": {"lowest": 1.6, "middle": 0.7, "highest": 0.5}, "part_of_mean_expansion_by_third_of_the_modes_1e-6_per_K": {"lowest": 5.4, "middle": 2.0, "highest": 0.8}, "thermal_pressure_at_300_K_MPa_per_K": 2.9, "zero_point_swelling_percent_of_volume": 0.66, "volume_at_300_K_Å3_per_atom": 10.31, "density_at_300_K_g_per_cm3": 4.18, "static_bulk_modulus_GPa": 123, "bulk_modulus_at_0_K_GPa": 119, "bulk_modulus_at_300_K_GPa": 115, "heat_capacity_at_constant_pressure_at_300_K_J_per_K_mol_atoms": 17.8, "specific_heat_at_300_K_J_per_g_K": 0.686, "calculated_wavevectors": [{"at": "q = (1, 0, 0)", "percent_of_zone": 25.0, "modes_as_cm-1_and_gruneisen_parameter": [[91, 0.2], [98, -0.1], [142, 1.5], [165, 1.7], [175, 2.95], [205, 1.53], [208, 0.52], [210, 1.16], [245, 0.29], [249, 1.51], [252, 0.73], [255, 2.9], [262, 1.36], [268, 0.85], [276, 2.74], [299, 0.54], [325, -0.07], [339, 1.54], [383, -0.03], [392, 0.75], [393, 1.05], [394, 0.74], [397, 0.28], [408, -0.01], [425, 0.75], [432, 0.49], [452, 0.68], [454, 0.91], [458, 0.58], [487, 0.57], [505, 0.7], [519, 0.24], [564, 0.54], [627, 0.48], [647, 0.65], [661, 0.52], [756, 0.34], [842, 0.24], [913, 0.04], [925, 0.26], [944, 0.15], [967, 0.2]]}, {"at": "q = (1, 0, 1/2)", "percent_of_zone": 25.0, "modes_as_cm-1_and_gruneisen_parameter": [[126, 3.3], [126, 3.3], [144, 3.4], [144, 3.4], [212, 1.22], [212, 1.22], [216, 2.25], [216, 2.25], [237, 1.22], [237, 1.22], [239, 1.78], [239, 1.78], [272, 0.59], [272, 0.59], [301, 0.9], [301, 0.9], [305, 1.13], [305, 1.13], [376, 0.46], [376, 0.46], [393, 0.45], [393, 0.45], [410, 0.24], [410, 0.24], [419, 0.73], [419, 0.73], [451, 0.48], [451, 0.48], [467, 0.84], [467, 0.84], [536, 0.67], [536, 0.67], [582, 0.25], [582, 0.25], [679, 0.56], [679, 0.56], [735, 0.31], [735, 0.31], [941, 0.15], [941, 0.15], [969, 0.24], [969, 0.24]]}, {"at": "q = (1/2, 1/2, 0)", "percent_of_zone": 25.0, "modes_as_cm-1_and_gruneisen_parameter": [[121, 2.1], [125, 2.7], [147, 2.5], [156, 2.3], [193, 2.83], [214, 0.52], [219, 1.37], [227, 1.34], [233, 1.21], [244, 1.14], [252, 1.41], [261, 0.85], [271, 1.74], [277, 1.05], [284, 1.63], [291, 1.15], [303, 1.19], [319, 0.6], [334, 1.03], [349, 0.46], [354, 0.37], [362, 0.45], [393, 0.83], [409, 0.42], [426, 0.5], [439, 0.79], [439, 0.72], [464, 0.86], [484, 0.84], [486, 0.66], [495, 0.74], [534, 0.75], [569, 0.65], [570, 0.32], [606, 0.24], [686, 0.36], [782, 0.38], [828, 0.46], [884, -0.06], [900, 0.02], [981, 0.22], [990, 0.22]]}, {"at": "q = (1/2, 1/2, 1/2)", "percent_of_zone": 25.0, "modes_as_cm-1_and_gruneisen_parameter": [[130, 0.6], [149, 1.6], [161, 1.4], [167, 2.0], [197, 0.06], [199, 1.07], [223, 2.08], [225, 0.01], [236, 1.63], [240, 0.72], [245, 2.21], [269, 1.44], [270, 1.84], [284, 1.22], [292, 1.07], [304, 0.75], [320, 1.54], [321, 0.41], [327, 1.06], [347, 0.29], [364, 0.96], [365, 0.33], [395, 0.87], [406, 0.92], [421, 0.52], [438, 0.54], [455, 0.49], [458, 0.84], [467, 0.46], [477, 0.74], [486, 0.54], [520, 0.7], [554, 0.58], [567, 0.59], [630, 0.28], [671, 0.42], [734, 0.38], [763, 0.39], [924, 0.11], [932, 0.11], [958, 0.13], [965, 0.14]]}]}, "measured": ["Measured on V2O5 (Pmmn): bulk modulus 50 GPa.", "Measured on V2O5 (Pmmn): density 3.32 g/cm³ (293 K).", "Measured on V2O5 (rhombic, Pmmn): density 3.357 g/cm³ (291 K).", "Measured on V2O5 (Pmmn): density 3.357 g/cm³.", "Measured on V2O5 (Pmmn): heat capacity 127.6 J/(mol K) (powder, 298 K, drop calorimetry).", "Measured on V2O5 (Pmmn): heat capacity 127.7 J/(mol K) (298.15 K, evaluated compilation).", "Measured on V2O5 (Pmmn): heat capacity 130 J/(mol K) (298 K).", "Measured on V2O5 (Pmmn): linear thermal expansion coefficient 17.2 10⁻⁶/K (303 to 902 K, X-ray powder diffraction).", "Measured on V2O5 (Pmmn): linear thermal expansion coefficient 35.2 10⁻⁶/K (along c, 303 to 902 K, X-ray powder diffraction).", "Measured on V2O5 (Pmmn): volume 12.80 Å³/atom (292 K, diffraction).", "Measured on V2O5 (Pmmn): volume 12.91 Å³/atom (diffraction)."], "ground_state": {"method": "r²SCAN", "program": "dft", "energy_above_hull_meV_per_atom": 49, "magnetic_order": "none"}, "notes_on_the_results": {"notes": ["As a check, a set that samples the zone more coarsely (2 special wavevectors, in supercells of up to 28 atoms) gives a mean coefficient of 8.0 × 10⁻⁶/K and a mean Grüneisen parameter of 1.00, both at 300 K. In one direction the two sets' coefficients differ by up to 1.5 × 10⁻⁶/K. Both sets were chosen from the lattice alone, since none of the learned potentials could guide the choice.", "By 1300 K its length in one direction has changed by over 1.7%, beyond which this first-order theory isn't trusted. At face value, and if the crystal stays solid, its mean coefficient is 9.9 × 10⁻⁶/K at 1300 K, which isn't counted as a result.", "In the coarser set of wavevectors, the Grüneisen parameters of the groups of modes differ by up to 0.07, and their mean frequencies by up to 1%.", "Modes with a negative Grüneisen parameter cancel under 1% of what the rest adds to the mean coefficient. In the coarser set that share is 0%.", "In so low a symmetry the expansion's principal directions needn't be the cell's axes. That of the lowest coefficient lies at 8° to a, 90° to b and 69° to c, and that of the highest at 82° to a, 90° to b and 21° to c. At the rate that holds at 300 K, β changes by −0.40° for each 1000 K.", "In DFT the crystal has no imaginary mode at the wavevectors that were calculated for these numbers, at the volume that it has at rest. But in the learned potentials PET-OMAD, PET-MAD and PET-OMat, which relax the structure in place of DFT, the crystal has imaginary modes of 50i, 69i and 47i cm⁻¹ at rest or under a slight strain. None of the distortions that DFT tried, which a separate search in learned potentials chose and which were frozen in with nothing relaxed, lowers its energy by as much as 0.3 meV per atom. If it has a very soft mode after all, so few wavevectors miss what that adds.", "A separate calculation of its harmonic spectrum, by frozen waves, found no imaginary mode at its own wavevectors.", "The remaining notes are on the crystal's structure and ground state.", "The crystal lies 49 meV per atom above another structure of this formula, one from our own calculations in space group P4/n.", "Another structure of this formula, a measured one (COD 2020756) in space group Pmmn, lies 37 meV per atom below the crystal."]}, "run_times": {"this_property": ["The learned potential PET-OMAD, relaxation, and quasi-harmonic phonons in supercells (14-atom unit cell): 3.1 min on 4 vCPUs (AMD EPYC).", "The learned potential PET-MAD, relaxation, and quasi-harmonic phonons in supercells (14-atom unit cell): 4.2 min on 4 vCPUs (AMD EPYC).", "The learned potential PET-OMat, relaxation, and quasi-harmonic phonons in supercells (14-atom unit cell): 3.0 min on 4 vCPUs (AMD EPYC).", "The learned potential PET-MAD, search for soft phonons and shears in small supercells, with nothing relaxed (14-atom unit cell, 6 irreducible q-points): 31 s on 4 vCPUs (AMD EPYC).", "The learned potential PET-OMat, search for soft phonons and shears in small supercells, with nothing relaxed (14-atom unit cell, 6 irreducible q-points): 24 s on 4 vCPUs (AMD EPYC).", "r²SCAN single point, 518 runs: from 5 s (14 atoms, 280 k-points) to 50 s (28 atoms, 96 k-points) on 16 vCPUs, summing to 3.1 h.", "r²SCAN single point, 53 runs (14 atoms): from 12 s (200 k-points) to 25 s (280 k-points) on 4 vCPUs (Intel Xeon), summing to 15 min.", "Together these used 52 vCPU-hours."]}}